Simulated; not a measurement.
{"formula": "Zr5Sb3S", "space_group": "P6_3/mcm", "property": "phonon spectrum", "method": {"name": "harmonic phonons by finite displacements in r²SCAN", "program": "The DFT code for the forces and phonopy 4.13 for the interpolation, with our own scripts for the force constants and sums", "known_error": "In our tests on crystals that r²SCAN makes metals without moments, the entropy at 298 K was typically 2% from the measured one and at worst 13% too low (13 crystals), the highest optical frequency at Γ, without any longitudinal shift, typically 4% and at worst 14% (14), and the zone's boundary wasn't tested."}, "notes": ["The force constants are from frozen waves at 4 distinct wavevectors, on a superlattice that is at least 12 Å across.", "The electrons are smeared by 0.15 eV, which weakens any anomaly that comes from the Fermi surface.", "The sums over the modes are given whether or not the crystal survives to each temperature, and leave out anharmonicity, thermal expansion and the electrons' part.", "The k-points can move a metal's low modes far: in our tests a denser mesh raised one by half in one metal, and made a large imaginary one real in another.", "An instability that the Fermi surface causes between the calculated wavevectors could be missed, as could a weak one to a uniform strain.", "The Debye temperature is that of a Debye spectrum with the same mean frequency, and can lie far from the usual one, which rests on the sound waves.", "The dispersion's lines are in the reciprocal axes of the conventional cell, and run from Γ up to the wave that doubles the primitive cell. A point with * is interpolated, which is least sure for the lowest branches, and can make a real mode imaginary.", "The values leave out spin–orbit coupling."], "values": {"has_imaginary_modes": false, "highest_frequency_cm-1": 408, "optical_frequencies_at_gamma_cm-1": [61, 77, 77, 96, 96, 99, 106, 106, 107, 107, 108, 108, 110, 113, 116, 119, 119, 126, 134, 136, 136, 138, 138, 152, 152, 164, 164, 170, 170, 170, 181, 187, 187, 191, 192, 192, 196, 196, 196, 205, 205, 208, 208, 225, 236, 268, 268, 286, 286, 293, 406], "frequencies_at_zone_boundary_cm-1": {"M": [47, 56, 60, 64, 72, 79, 81, 90, 91, 101, 101, 102, 104, 107, 114, 117, 117, 119, 121, 121, 126, 126, 129, 131, 135, 144, 146, 157, 161, 165, 168, 169, 174, 181, 181, 182, 183, 191, 192, 192, 193, 195, 198, 209, 211, 211, 232, 236, 262, 273, 287, 293, 294, 408], "A": [65, 65, 65, 65, 81, 81, 81, 81, 90, 90, 103, 103, 104, 104, 105, 105, 105, 105, 119, 119, 119, 119, 128, 128, 150, 150, 150, 150, 171, 171, 175, 175, 175, 175, 184, 184, 191, 191, 200, 200, 200, 200, 202, 202, 202, 202, 202, 202, 280, 280, 280, 280, 354, 354], "L": [75, 75, 78, 78, 86, 86, 88, 88, 89, 89, 96, 96, 99, 99, 104, 104, 106, 106, 123, 123, 124, 124, 139, 139, 154, 154, 157, 157, 163, 163, 166, 166, 172, 172, 178, 178, 189, 189, 190, 190, 198, 198, 204, 204, 207, 207, 209, 209, 278, 278, 278, 278, 353, 353]}, "dispersion_cm-1": {"(ζ, 0, 0)": {"ζ = 0": [0, 0, 0, 61, 77, 77, 96, 96, 99, 106, 106, 107, 107, 108, 108, 110, 113, 116, 119, 119, 126, 134, 136, 136, 138, 138, 152, 152, 164, 164, 170, 170, 170, 181, 187, 187, 191, 192, 192, 196, 196, 196, 205, 205, 208, 208, 225, 236, 268, 268, 286, 286, 293, 406], "ζ = 1/4*": [28, 34, 59, 61, 71, 76, 91, 93, 96, 99, 99, 100, 103, 106, 111, 115, 118, 120, 121, 123, 125, 128, 128, 133, 137, 151, 152, 158, 158, 162, 169, 175, 175, 176, 180, 183, 184, 191, 194, 194, 196, 200, 200, 207, 209, 210, 228, 237, 265, 271, 287, 290, 293, 407], "ζ = 1/2": [47, 56, 60, 64, 72, 79, 81, 90, 91, 101, 101, 102, 104, 107, 114, 117, 117, 119, 121, 121, 126, 126, 129, 131, 135, 144, 146, 157, 161, 165, 168, 169, 174, 181, 181, 182, 183, 191, 192, 192, 193, 195, 198, 209, 211, 211, 232, 236, 262, 273, 287, 293, 294, 408]}, "(ζ, ζ, 0)": {"ζ = 0": [0, 0, 0, 61, 77, 77, 96, 96, 99, 106, 106, 107, 107, 108, 108, 110, 113, 116, 119, 119, 126, 134, 136, 136, 138, 138, 152, 152, 164, 164, 170, 170, 170, 181, 187, 187, 191, 192, 192, 196, 196, 196, 205, 205, 208, 208, 225, 236, 268, 268, 286, 286, 293, 406], "ζ = 1/3*": [54, 54, 58, 59, 81, 83, 83, 85, 85, 99, 99, 102, 108, 108, 117, 117, 119, 121, 121, 122, 124, 126, 126, 135, 138, 138, 154, 154, 157, 159, 165, 165, 169, 185, 185, 186, 186, 188, 190, 194, 196, 196, 197, 207, 207, 215, 234, 234, 268, 268, 291, 291, 293, 408], "ζ = 1/2": [47, 56, 60, 64, 72, 79, 81, 90, 91, 101, 101, 102, 104, 107, 114, 117, 117, 119, 121, 121, 126, 126, 129, 131, 135, 144, 146, 157, 161, 165, 168, 169, 174, 181, 181, 182, 183, 191, 192, 192, 193, 195, 198, 209, 211, 211, 232, 236, 262, 273, 287, 293, 294, 408]}, "(0, 0, ζ)": {"ζ = 0": [0, 0, 0, 61, 77, 77, 96, 96, 99, 106, 106, 107, 107, 108, 108, 110, 113, 116, 119, 119, 126, 134, 136, 136, 138, 138, 152, 152, 164, 164, 170, 170, 170, 181, 187, 187, 191, 192, 192, 196, 196, 196, 205, 205, 208, 208, 225, 236, 268, 268, 286, 286, 293, 406], "ζ = 1/4*": [34, 34, 60, 71, 78, 78, 88, 88, 95, 95, 101, 105, 105, 105, 107, 109, 109, 114, 114, 116, 130, 132, 132, 132, 145, 151, 151, 154, 154, 154, 173, 173, 177, 180, 185, 185, 192, 192, 192, 195, 198, 198, 204, 204, 206, 206, 214, 225, 272, 272, 285, 285, 312, 392], "ζ = 1/2": [65, 65, 65, 65, 81, 81, 81, 81, 90, 90, 103, 103, 104, 104, 105, 105, 105, 105, 119, 119, 119, 119, 128, 128, 150, 150, 150, 150, 171, 171, 175, 175, 175, 175, 184, 184, 191, 191, 200, 200, 200, 200, 202, 202, 202, 202, 202, 202, 280, 280, 280, 280, 354, 354]}}, "density_of_states": {"bin_width_cm-1": 25, "percent_of_modes": [0, 1, 5, 15, 16, 9, 15, 17, 9, 2, 3, 5, 1, 1, 0, 1, 1]}, "mean_frequency_cm-1": 159, "mean_frequency_by_element_cm-1": {"Zr": 149, "Sb": 135, "S": 280}, "debye_temperature_of_the_mean_frequency_K": 305, "widest_gap_cm-1": 25, "branch_groups": [{"branches": 48, "range_cm-1": [0, 237], "kinetic_energy_percent": {"Zr": 61, "Sb": 37}}, {"branches": 6, "range_cm-1": [262, 408], "kinetic_energy_percent": {"S": 87, "Zr": 13}}], "zero_point_energy_meV_per_atom": 29.6, "vibrational_free_energy_meV_per_atom": {"50 K": 29, "100 K": 25, "200 K": 5, "298 K": -26, "600 K": -163, "1000 K": -405}, "vibrational_entropy_J_per_K_mol_atoms": {"50 K": 3.5, "100 K": 11.9, "200 K": 25.5, "298 K": 34.6, "600 K": 51.5, "1000 K": 64.2}, "isochoric_heat_capacity_J_per_K_mol_atoms": {"50 K": 7.7, "100 K": 16.5, "200 K": 22.1, "298 K": 23.6, "600 K": 24.6, "1000 K": 24.8}, "isochoric_specific_heat_at_298_K_J_per_g_K": 0.249, "mean_on_site_force_constant_N_per_m": {"Zr": 134, "Sb": 149, "S": 159}, "rms_displacement_along_one_axis_at_298_K_Å": {"Zr": 0.078, "Sb": 0.075, "S": 0.08}, "rms_displacement_along_one_axis_at_0_K_Å": {"Zr": 0.038, "Sb": 0.035, "S": 0.047}, "rms_displacement_by_axis_at_298_K_Å": {"Zr": {"c": 0.09, "perpendicular to c": 0.071}, "Sb": {"c": 0.089, "perpendicular to c": 0.067}, "S": {"c": 0.073, "perpendicular to c": 0.083}}}, "structure": {"cell": {"a": 8.463, "c": 6.09}, "sites": [["Zr", "4d", "1/3", "2/3", 0], ["Zr", "6g", 0.2506, 0, 0.25], ["Sb", "6g", 0.6022, 0, 0.25], ["S", "2b", 0, 0, 0]], "relaxed_in": "r²SCAN", "starting_structure": "a calculated one from the Materials Project"}, "ground_state": {"method": "r²SCAN", "program": "dft", "energy_above_hull_meV_per_atom": 0, "magnetic_order": "none"}, "notes_on_the_results": {"notes": ["The zone's boundary is listed only where a wave doubles the cell. The softest mode there has 69% of its kinetic energy on Sb and 31% on Zr, and moves the atoms mostly along c. Sb moves furthest."]}, "run_times": {"this_property": ["r²SCAN single point (18 atoms, 6×6×6 k-mesh): 32 s on 4 vCPUs (Intel Xeon).", "r²SCAN single point, 29 runs: from 72 s (18 atoms, 6×6×6 k-mesh) to 4.5 min (36 atoms, 108 k-points) on 16 vCPUs, summing to 90 min.", "phonopy, phonon spectrum and thermal properties from given force constants (18 atoms): 2 s on 4 vCPUs (AMD EPYC).", "phonopy, phonon density of states from given force constants (18 atoms): 2 s on 4 vCPUs (AMD EPYC).", "phonopy, phonon dispersion from given force constants (18 atoms): 1 s on 4 vCPUs (AMD EPYC).", "Together these used 24 vCPU-hours."]}}